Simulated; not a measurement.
{"step": "Rh(EtCp)(CO)2* → Rh(cyclo[C(CHCH3)CHCHCHCH])(CO)2* + H*", "covered_by": "CO*, 12 in the cell, or 7.6 a nm²", "abbreviations": {"EtCp": "ethylcyclopentadienyl, C7H9"}, "face": "Rh(111)", "about": "Part of a network of reactions for the thermal atomic layer deposition of Rh on itself. The slab was cut from the crystal at rev-vdW-DF2's lattice (a = 3.811 Å), and is 6.6 Å thick, with its lowest 50% of atoms held. In rev-vdW-DF2's tests of this slab with Cl, CO and an adatom, a finer k-mesh than the energies' moved an energy of adsorption by up to 0.01 eV (0.6%), a wider cell (where the site was the same) by 0.04 eV (2.1%), and more held layers by 0.06 eV (3.0%), where the percentages are of those energies' mean size. The clean slab has no moment in rev-vdW-DF2, but r²SCAN+rVV10 has a magnetic state that is 3 meV an atom lower, which isn't used.", "method": "Plane-wave PAW DFT in our DFT code. rev-vdW-DF2 made the structures and vibrations, from starts that learned potentials proposed, and r²SCAN+rVV10, optB88-vdW and RPBE are single points on those structures. optB88-vdW is close kin to rev-vdW-DF2, so their agreement shows little. RPBE has no dispersion, so it binds large fragments too weakly, to the slab and to each other. A star marks what is adsorbed. Energies are electronic, with no zero-point energy unless they say so. PET-MAD ran with D3 dispersion. The slab is Rh100, with its lowest 50 atoms held, in a cell of 1.57 nm² by 25 Å, with a dipole correction. Its k-mesh is 2×2 shifted for structures and 3×3 for energies, which are extrapolated from a Gaussian smearing of 0.2 eV. Each energy had a search for lower electronic states. rev-vdW-DF2's also tested for a magnet, and the other methods have spin only where it found one. In a bond or a structure the slab's atoms are marked (s) and the layer's (l), and z is from the slab's highest atom under the layer alone. Atoms count as bonded within 1.22 times the sum of their covalent radii plus 0.1 Å, and hollows of different stacking aren't told apart. Wavenumbers are with the slab held still, so by the reduced mass the stretch of a bond to one of its atoms is too low, by up to about half where that atom is much the lighter. The layer is held still too, so the stretch of a heavy atom's bond to one of its light atoms can be several times too low. The layer's copies are spectators, and whatever the equation names is added to them. Every structure has that same count, which stay whole on the slab but are arranged anew, and its energy is taken against the layer alone, as its own search arranged it, which needn't be the lowest way. What is added can squeeze the spectators into the rest of a small cell, which can cost more than on a wide face at this coverage. Only a metal atom that is added, bare or in a complex, may bond to spectators, and not if one of its ligands is their like. Any other bond to one counts as another species, and so as another step. Whether such a layer would form, or last at a process's temperature, isn't tested here. Each reactant and product is at its lowest found, in a cell of its own with the whole layer. But Rh(EtCp)(CO)2* was sought by landing the free molecule, so a lower form may lie behind a barrier. A path may pass through such a form, and the values still count from the given one.", "the_layer_alone_in_rev-vdW-DF2": {"copies_by_their_bonds": {"C to 3 Rh": 9, "C to 1 Rh": 3}}, "search": "The learned potential PET-MAD began 18 scans and 40 guesses with the bonds half made, tried tops in 64 further arrangements of the spectators, and refined the lowest. DFT tried 3 of its lowest paths, and a lower one may exist. Moves between sites, of the spectators too, are taken to be faster than the step.", "known_errors": ["Against 15 barriers of small molecules on Ru, Rh, Ir and NiAl, derived from measurements (three are those of functionals that match molecular beams, one of them RPBE), the mean absolute error was 0.41 eV (46% of the mean size) in rev-vdW-DF2, 0.50 (55%) in r²SCAN+rVV10, 0.35 (39%) in optB88-vdW and 0.16 (18%) in RPBE. On average rev-vdW-DF2 put the 7 from the gas 0.56 eV (77%) too low, the 5 splittings on the surface 0.29 eV (31%) too low and the 3 recombinations 0.28 eV (22%) too high. In rev-vdW-DF2, 29 differences between them of over 0.2 eV (0.87 on average) were 58% off, and 86% had the right sign. So rev-vdW-DF2 missed our pass mark (0.2 eV and 25%, with differences under 50% off and 85% right in sign). RPBE met it. Trends between faces are barely tested. No measured case had a halogen, a precursor or a large ligand, or was on Mo or a silicide.", "In all 26 whole reactions that were checked against tabulated enthalpies (of metal halides, carbonyls and RuO₄), all four methods put the way from the gaseous precursor to the film too far uphill, by a mean 1.6 to 1.9 eV a molecule (47% to 57% of the mean size). Their spread doesn't show this error, and how it's shared among the steps is unknown.", "That check is of clean faces. Among spectators only two values were checked, water's binding among O on Ru and CO's barrier to burning among O on Rh (with 0.44 of a layer, against the measured 0.5), and the mean absolute error was 0.18 eV (20% of the mean size) in rev-vdW-DF2, 0.33 (37%) in r²SCAN+rVV10, 0.18 (21%) in optB88-vdW and 0.27 (30%) in RPBE. These are too few for a pass.", "A lower arrangement may exist. A fragment that is no step's reactant has seldom had such a start.", "Of 161 random states and tops on covered faces, a search twice as long from another seed found one lower by over 0.1 eV for 29 (18%), by 1.12 eV at most, and only a higher one for 25. It found one for 1 of the 2 that had none.", "In 14 random cases with no spin in the narrower cells, VASP's r²SCAN+rVV10 gave the saddles' heights over their two ends within 0.008 eV of this program's on average (1.0% of their mean size), and 0.04 eV at worst."], "outcome": "The top is a saddle that was converged on DFT's forces, with a negative curvature along its mode. DFT relaxations from its two sides gave the structures before and after it. Those could stop at 0.05 eV/Å, so either may be a shelf and no true minimum.", "top_above_the_reactants_eV": {"covered": {"rev-vdW-DF2": 0.63, "r²SCAN+rVV10": 0.56, "optB88-vdW": 0.78, "RPBE": 1.66, "range": "1.10 eV, 121% of their mean size (0.22 eV without RPBE)"}, "clean": {"rev-vdW-DF2": 0.53, "r²SCAN+rVV10": 0.5, "optB88-vdW": 0.62, "RPBE": 0.83}}, "top_above_the_free_molecule_eV": {"covered": {"rev-vdW-DF2": -2.3, "r²SCAN+rVV10": -3.0, "optB88-vdW": -2.28, "RPBE": 1.51, "range": "4.51 eV, 198% of their mean size (0.72 eV without RPBE)", "signs": "differ, but only by RPBE's"}, "clean": {"rev-vdW-DF2": -2.84, "r²SCAN+rVV10": -3.39, "optB88-vdW": -2.8, "RPBE": -0.52}}, "rise_of_the_top_from_the_clean_face_eV": {"rev-vdW-DF2": 0.54, "r²SCAN+rVV10": 0.39, "optB88-vdW": 0.52, "RPBE": 2.03, "range": "1.64 eV, 189% of their mean size (0.15 eV without RPBE)", "signs": "agree"}, "rates": {"about": "By transition-state theory, at kT/h over the highest in free energy of the top and the two sides, with no tunnelling, diffusion or count of equivalent paths. Where two fragments meet, a constant is per site, and is to be multiplied by both coverages. The adsorbate's atoms vibrate harmonically on a rigid slab, with imaginary modes and those under 50 cm⁻¹ raised to that, which understates the entropy of what is loosely bound. They leave out the layer's own vibrations and the entropy of its arrangements. The products apart have no energy here, so no rise to them is counted.", "°C": [200, 300, 400], "forward": {"rev-vdW-DF2_zero_point_change_to_the_top_eV": -0.18, "rev-vdW-DF2_prefactor_over_the_top_at_300_°C_per_s": "4.8e+11", "log10_rate_constant_per_s": {"rev-vdW-DF2": [6.8, 7.7, 8.4], "r²SCAN+rVV10": [7.7, 8.4, 8.9], "optB88-vdW": [5.2, 6.4, 7.2], "RPBE": [-4.1, -1.3, 0.7], "range": [11.8, 9.7, 8.2], "range_without_RPBE": [2.5, 2.0, 1.7]}}, "from_the_gas": {"about": "Of an ideal gas that is trapped at every collision, and then either leaves or takes this step, on 15 sites a nm². It assumes a free way to where the path begins, which may be a ready hole in the layer, so the real chance may be orders of magnitude lower.", "collisions_per_site_and_s_at_10_Pa": [5100.0, 4600.0, 4300.0], "log10_chance_per_collision_if_the_way_in_is_free": {"rev-vdW-DF2": [0.0, 0.0, 0.0], "r²SCAN+rVV10": [0.0, 0.0, 0.0], "optB88-vdW": [0.0, 0.0, 0.0], "RPBE": [-22.6, -19.9, -17.9], "range": [22.6, 19.9, 17.9], "range_without_RPBE": [0.0, 0.0, 0.0]}}}, "in_rev-vdW-DF2": {"apart": {"Rh(EtCp)(CO)2*": "Rh to 3 Rh; C to 1 Rh (×2)"}, "along_the_path": {"before": {"eV_against_the_top_on_the_structures_mesh": -0.6, "parting_C6–H8_Å": 1.14, "bonded": "Rh to 3 Rh; C to 1 Rh (×2)"}, "top": {"eV_against_the_top_on_the_structures_mesh": 0.0, "parting_C6–H8_Å": 1.7, "bonded": "Rh to 3 Rh; C to 1 Rh (×3); H to 2 Rh"}, "after": {"eV_against_the_top_on_the_structures_mesh": -0.18, "parting_C6–H8_Å": 2.29, "bonded": "Rh to 3 Rh; C to 1 Rh (×3); H to 3 Rh"}}, "at_the_top": {"bonds_to_the_slab_Å": {"Rh1–Rh(s)": [2.58, 2.73, 2.76], "C6–Rh(s)": [2.5], "H8–Rh(s)": [1.69, 1.88], "C18–Rh(s)": [1.96], "C20–Rh(s)": [1.95]}, "own_bonds_Å": {"C2–C6": 1.51, "Rh1–C9": 2.36, "C6–C9": 1.45, "Rh1–C10": 2.25, "C9–C10": 1.45, "Rh1–C12": 2.24, "C10–C12": 1.43, "Rh1–C14": 2.23, "C12–C14": 1.43, "Rh1–C16": 2.27, "C9–C16": 1.45, "C14–C16": 1.43, "Rh1–C18": 2.08, "C18–O19": 1.17, "Rh1–C20": 2.08, "C20–O21": 1.17}, "bader_charge_e": 0.38, "bader_charges_e": {"Rh1": 0.44, "C2": 0.03, "C6": -0.06, "C9": -0.04, "C10": -0.08, "C12": -0.06, "C14": -0.06, "C16": -0.08, "C18": 0.87, "O19": -1.06, "C20": 0.87, "O21": -1.06}, "work_function_eV": {"the_layer_alone": 6.87, "with_it": 5.89}, "wavenumbers_cm-1": "617i 85 89 100 114 128 135 145 148 176 182 229 234 245 256 280 322 334 369 393 417 435 450 455 472 522 545 603 625 799 816 829 848 883 916 936 965 997 1029 1044 1050 1077 1186 1237 1280 1326 1348 1358 1388 1413 1433 1440 1493 1853 1862 2928 3005 3045 3096 3148 3158 3163 3183", "to_the_nearest_spectators_Å": ["H11–O(l) 2.20", "H7–O(l) 2.23", "H7–O(l) 2.43"], "structure_Å": "Rh1 0.00 0.00 2.11; C2 -1.69 4.11 3.10; H3 -2.07 4.15 4.14; H4 -0.61 4.29 3.13; H5 -2.18 4.93 2.56; C6 -2.07 2.77 2.51; H7 -3.14 2.66 2.37; H8 -1.05 2.98 1.16; C9 -1.47 1.58 3.08; C10 -0.21 1.49 3.79; H11 0.50 2.30 3.91; C12 -0.07 0.18 4.35; H13 0.76 -0.16 4.96; C14 -1.19 -0.59 3.91; H15 -1.37 -1.64 4.13; C16 -2.03 0.24 3.11; H17 -2.97 -0.06 2.67; C18 1.98 0.63 1.99; O19 2.72 0.91 2.84; C20 0.63 -1.98 2.00; O21 0.92 -2.67 2.90; Rh(s) 0.37 -1.82 0.07; Rh(s) -1.02 0.50 -0.21; Rh(s) 1.71 0.52 0.05; Rh(s) -2.28 2.81 0.01; Rh(s) 0.36 2.85 -0.08; O(l) 1.57 3.65 2.54; O(l) -4.86 1.23 2.48; O(l) -4.93 4.30 2.56"}}, "doubts": ["The barrier to getting through the layer from the gas has no estimate here, and may be what limits this step.", "Some of these results are doubtful; see the notes after them."], "notes_on_the_results": {"doubts": ["On PET-MAD 13 of 112 starts of Rh(EtCp)(CO)2* on the clean face broke up, so it may split as it lands. Its state is only the lowest that stayed whole."]}, "run_times": ["a search for a fragment's layers with the learned potential PET-MAD (162 atoms): 3,281 s on 16 vCPUs (AMD EPYC).", "anneals by molecular dynamics, and relaxations with a learned potential, and not DFT (124 atoms): 139 s on one shared H100.", "relaxations with a learned potential, and not DFT (124 atoms): 2 s on one shared H100.", "rev-vdW-DF2 relaxation of a slab in our DFT code, 4 runs (124 atoms): 182 to 451 s each on 16 vCPUs (AMD EPYC, Intel Xeon).", "rev-vdW-DF2 single point on a slab in our DFT code, with a search for lower electronic states, 3 runs (124 to 145 atoms): 210 to 1,522 s each on 16 vCPUs (AMD EPYC, Intel Xeon).", "a search for a fragment's poses with the learned potential PET-MAD (121 atoms): 2,122 s on 16 vCPUs (AMD EPYC).", "a search for a step's saddles with the learned potential PET-MAD, 2 runs (121 to 145 atoms): 1,631 to 3,497 s each on 16 vCPUs (AMD EPYC).", "a search for a fragment's poses among spectators with the learned potential PET-MAD (145 atoms): 2,283 s on 16 vCPUs (Intel Xeon).", "rev-vdW-DF2 search for a saddle and its ends in our DFT code, with the learned potential PET-MAD choosing the steps (145 atoms): 5,248 s on 16 vCPUs (Intel Xeon).", "r²SCAN+rVV10 single point on a slab in our DFT code, with a search for lower electronic states, 2 runs (124 to 145 atoms): 574 to 617 s each on 16 vCPUs (AMD EPYC).", "optB88-vdW single point on a slab in our DFT code, with a search for lower electronic states, 2 runs (124 to 145 atoms): 226 to 238 s each on 16 vCPUs (AMD EPYC, Intel Xeon).", "RPBE single point on a slab in our DFT code, with a search for lower electronic states, 2 runs (124 to 145 atoms): 93 to 187 s each on 16 vCPUs (AMD EPYC, Intel Xeon).", "rev-vdW-DF2 force constants of an adsorbate by finite differences in our DFT code, 4 runs (145 atoms): 1,072 to 1,489 s each on 16 vCPUs (AMD EPYC)."]}